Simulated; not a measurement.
{"formula": "Zn3InGaO6", "space_group": "R3m", "property": "refractive index and optical absorption", "method": {"name": "r²SCAN by independent particles, moved to HSE06's gap, without excitons, local fields, phonons or spin–orbit coupling", "program": "dft", "known_error": "In our tests on 54 crystals with direct gaps over 1.2 eV, it missed the refractive index measured below the gap by 3% on average, while Abbe numbers were about a quarter too high, and absorption near the edge was often only half the measured."}, "notes": ["The onsets share the error of HSE06's gap. In our tests on 31 oxides and halides of Zn, Cd, Ga, In, Ge, Sn or Sb, HSE06's gap was nearly always narrower than the measured one, by 0.55 eV on average.", "The remaining notes are on the crystal's structure and ground state.", "The gap of an oxide of Zn, Cd, In or tetravalent Sn in r²SCAN is often half the real one."], "values": {"refractive_index_at_long_wavelengths": 1.92, "electronic_permittivity": 3.69, "refractive_index_at_589_nm": 1.98, "refractive_index_at_589_nm_by_polarisation": {"across c": 1.98, "along c": 1.97}, "birefringence_at_long_wavelengths": 0.003, "birefringence_at_589_nm": 0.005, "abbe_number": 17, "onset_of_direct_absorption_at_1_per_μm_eV": 2.86, "onset_above_band_gap_eV": 0.06, "onset_of_direct_absorption_at_10_per_μm_eV": 4.33, "direct_absorption_at_589_nm_per_μm": 0, "efficiency_of_an_ideal_solar_cell_0.5_μm_thick_by_direct_absorption_percent": 5.8}, "structure": {"cell": {"a": 3.288, "c": 41.391}, "sites": [["Zn", "3a", 0, 0, 0], ["Zn", "3a", 0, 0, 0.1243], ["Zn", "3a", 0, 0, 0.5197], ["In", "3a", 0, 0, 0.2599], ["Ga", "3a", 0, 0, 0.3955], ["O", "3a", 0, 0, 0.0624], ["O", "3a", 0, 0, 0.1719], ["O", "3a", 0, 0, 0.3481], ["O", "3a", 0, 0, 0.4431], ["O", "3a", 0, 0, 0.5671], ["O", "3a", 0, 0, 0.9528]], "relaxed_in": "r²SCAN", "starting_structure": "a calculated one from the Materials Project"}, "ground_state": {"method": "r²SCAN", "program": "dft", "energy_above_hull_meV_per_atom": 14, "magnetic_order": "none"}, "notes_on_the_results": {"notes": ["Every transition is moved up by 1.24 eV, which makes the least direct gap 2.80 eV, as in HSE06. That is also its band gap.", "The transition across r²SCAN's least direct gap, at Γ, is allowed: its Kane energy 2|p|²/m is 1.3 eV, as a mean over polarisations (2.0 across c and 0.00 along c). That is summed over the 2 transitions within about 0.03 eV of the lowest.", "Some polarisation reaches 1 per μm at 2.83 eV, and at 3.24 eV all of them do, a spread of 0.41 eV. By axis, it is first reached at 2.83 eV across c and 3.24 eV along c.", "Sunlight (AM1.5G) offers 3.1 mA/cm² above the band gap of 2.80 eV, of which a film 500 nm thick on a mirror, with no reflection at its front, absorbs 2.5. With only the radiative loss of a perfect absorber with that gap, a film's efficiency would be 5.8%."]}, "run_times": {"this_property": ["HSE06 single point with band energies (11 atoms, 100 k-points, bands at 1 k-point): 9.7 min on 16 vCPUs (AMD EPYC).", "r²SCAN single point with independent-particle optics, 2 runs (11 atoms, 169 k-points): 14 s (1 k-point for the optics, 16 empty bands) and 2.7 min (31 empty bands) on 4 vCPUs (AMD EPYC).", "Together these used 2.8 vCPU-hours."]}}